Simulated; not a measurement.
{"material": "amorphous Hf₆₃Al₃₇ oxide", "nominal_atomic_percent": {"Al": 13.14, "Hf": 22.38, "O": 64.48}, "how_its_cells_were_made": "The learned potential PET-MAD-S 1.6 cooled 6 melts of about 101 atoms (starting temperature 3900 to 4400 K) at 86 to 96 K/ps, with its pressure corrected to DFT's, to 45% of their starting temperature, and then to 300 K in a few ps. VASP, in r²SCAN+rVV10 without spin, then relaxed each glass's atoms and volume at 0 K. Springs kept the hot anions from pairing. So fast a quench leaves more disorder than a real glass has, and the composition may really crystallise or unmix.", "cell": "Number 6 of 6. One cell's values scatter about the glass's.", "atoms_in_the_cell": {"Al": 14, "Hf": 23, "O": 67}, "structure": {"method": "A learned potential's quench, last relaxed in r²SCAN+rVV10 by our DFT code.", "cubic_cell_side_angstrom": 10.655, "positions_angstrom": {"Al": [[2.54, 6.02, 8.81], [0.41, 6.03, 6.44], [5.17, 1.23, 4.9], [0.23, 9.2, 6.27], [7.82, 5.1, 9.46], [0.6, 10.19, 3.74], [6.69, 5.59, 1.47], [9.15, 8.27, 10.17], [5.1, 4.44, 9.8], [6.61, 10.62, 9.65], [3.22, 9.27, 4.51], [10.46, 1.97, 6.37], [2.41, 9.37, 8.74], [1.25, 6.55, 3.43]], "Hf": [[1.25, 9.01, 0.99], [10.29, 5.67, 1.12], [2.67, 4.38, 0.96], [5.7, 9.34, 6.87], [2.95, 1.14, 2.98], [3.27, 1.44, 10.1], [6.13, 8.94, 1.69], [3.72, 6.48, 6.04], [0.85, 3.47, 3.9], [8.74, 0.12, 1.35], [6.19, 2.3, 8.04], [0.32, 3.82, 9.08], [8.21, 7.33, 7.41], [5.04, 4.27, 3.99], [8.27, 2.97, 3.14], [3.12, 2.98, 6.99], [8.33, 4.31, 6.15], [9.81, 0.1, 8.69], [4.75, 7.66, 9.53], [8.38, 7.19, 3.49], [5.87, 2.1, 1.25], [4.06, 7.12, 2.74], [8.23, 10.24, 4.88]], "O": [[5.02, 2.29, 6.26], [4.37, 3.27, 0.37], [4.6, 3.59, 8.33], [10.17, 4.76, 7.33], [3.59, 4.4, 5.47], [8.56, 6.77, 9.44], [4.54, 7.79, 0.92], [3.69, 5.52, 10.19], [4.24, 6.33, 7.96], [7.66, 9.07, 3.33], [3.65, 0.41, 4.71], [3.99, 0.92, 1.33], [2.18, 9.87, 2.79], [0.77, 5.39, 4.82], [9.64, 3.0, 5.1], [8.39, 6.21, 5.23], [0.93, 1.33, 3.63], [10.52, 2.03, 8.2], [1.17, 5.27, 10.35], [6.59, 0.22, 1.6], [7.98, 2.18, 1.34], [7.01, 3.84, 4.63], [8.15, 8.85, 0.87], [5.99, 9.16, 10.28], [2.63, 7.27, 4.33], [1.77, 2.74, 10.57], [2.11, 7.39, 1.95], [9.38, 4.44, 10.21], [10.32, 9.97, 10.43], [1.59, 9.59, 5.22], [0.89, 9.71, 7.9], [6.76, 3.59, 9.6], [6.45, 3.98, 2.17], [8.6, 1.0, 3.46], [6.38, 6.98, 2.49], [4.14, 5.13, 2.33], [1.93, 6.54, 7.1], [6.29, 7.84, 8.04], [2.99, 1.34, 8.15], [2.51, 7.74, 9.5], [10.27, 6.99, 2.94], [9.95, 9.19, 4.62], [4.65, 8.99, 3.26], [4.18, 8.5, 5.86], [7.89, 2.66, 7.15], [2.61, 3.11, 2.85], [2.31, 10.27, 10.32], [4.14, 9.34, 8.36], [2.09, 4.29, 8.19], [5.12, 2.13, 3.38], [10.46, 9.97, 2.16], [9.97, 3.73, 2.59], [10.2, 7.57, 6.68], [10.55, 7.53, 0.36], [6.49, 0.25, 7.92], [8.39, 5.81, 1.84], [7.55, 8.71, 6.07], [1.39, 2.63, 5.89], [6.31, 0.06, 5.3], [9.75, 0.29, 6.42], [5.11, 6.19, 4.54], [7.52, 5.35, 7.67], [8.82, 9.03, 8.52], [8.23, 0.61, 9.95], [1.27, 5.08, 2.34], [6.26, 5.8, 10.42], [5.48, 1.32, 9.92]]}}, "density": {"method": "The volume that VASP's r²SCAN+rVV10 gave after the learned potential's quench.", "known_error": "It was 4% from the measured density (root mean square) in 45 oxide glasses and dense films.", "g_per_cm3": 7.63}, "thermal_conductivity": {"method": "Calculated by the harmonic theory of Allen and Feldman, in r²SCAN+rVV10 without spin, by our plane-wave PAW DFT code. That relaxed the cell's atoms again at its volume, to 0.003 eV/Å, and found its force constants by perturbation theory, at 500 eV and Γ. They were interpolated to 4×4×4 wavevectors, with the long-ranged forces of the Born charges. A mode's diffusivity sums its couplings to the others by the heat flux, and we gave that sum's delta function a Gaussian's standard deviation of 1.2 meV, which is four spacings of the lower half of the modes. The modes have Bose–Einstein statistics, and the structure is frozen at every temperature. Anharmonicity, the long free paths of sound waves, any electrons' heat and a film's interfaces are left out.", "known_error": "It usually reads low, and it failed its check on films. For about 55 bulk oxide glasses at room temperature, it gave a median 0.8 of the measured value, and 0.65 to 1.1 for eight in ten. About a quarter of those were measured as diffusivities, which we multiplied by our own heat capacities. For 19 oxide and nitride films the median was 0.8 too, but that range was 0.5 to 1.6, and it predicted the changes between one laboratory's films no better than assuming none. In–Zn and In–Ga–Zn oxides read 0.45 to 0.75, and no oxide of Hf or Zr could be checked. Other temperatures are nearly unchecked, and the cold values can be much lower still, as Si₃N₄'s was at 100 K.", "at_300_k_w_per_m_k": 0.83, "along_x_y_and_z_at_300_k_w_per_m_k": [0.799, 0.805, 0.887], "by_temperature_w_per_m_k": {"100 K": 0.358, "150 K": 0.523, "200 K": 0.656, "250 K": 0.756, "300 K": 0.83, "400 K": 0.925, "500 K": 0.979, "600 K": 1.01}}, "dielectric_response": {"method": "Perturbation theory in r²SCAN+rVV10 by our DFT code, on a shifted 2×2×2 mesh, with the ions' part from the harmonic modes at Γ. One soft mode can dominate that part in a cell.", "known_error": "These weren't themselves checked against measurements. In 356 oxide cells both constants were a median 2% above those of a method in VASP, whose static constant erred by about 25% against measured oxides. That one was 1.6 to 1.8 times too high for five of nine films with much La or Zr, and only 0.4 to 0.6 of the four highest measured constants, those of Nb₂O₅, SrTa₂O₆, LaLuO₃ and a bismuth borate.", "electronic_dielectric_constant": 3.9, "static_dielectric_constant": 16.4, "mean_born_charges_e": {"Al": 2.95, "Hf": 4.86, "O": -2.29}}, "run_times": ["r²SCAN+rVV10 relaxation, perturbation theory with a field and Allen–Feldman sums in our DFT code (104 atoms): 823 s on 16 vCPUs (AMD EPYC)."]}